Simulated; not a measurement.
{"formula": "BaSr2Sn6", "space_group": "P6/mmm", "property": "relaxed structure and formation energy", "method": {"name": "r²SCAN", "program": "dft", "known_error": "On alloys and other crystals with few anions or none in our tests, it missed measured formation enthalpies by 0.05 eV per atom and volumes by 1.5% on average. Its competing phases and elements may have used any of our builds. Put on one zero, their energies agreed within 0.13 meV per atom in nine of ten, but about one magnetic run in fifty ended in another state."}, "notes": ["A learned potential took the relaxation's first steps, and DFT finished it. No distortion of lower symmetry was looked for, except any that an order of spins or orbitals brings, so the crystal may be unstable against one.", "The values with spin–orbit coupling rest on a further run, with no atom moved. All the others leave it out.", "The hull is built from a list of measured and predicted phases of these elements, in the same method. Most of those were relaxed by a learned potential and then loosely by DFT, which in a few left the potential's cell as it was.", "The states at the Fermi level are averaged over about 0.1 eV.", "The formation energy is relative to bcc Ba, fcc Sr (ferromagnetic in r²SCAN, unlike the real metal; the moments lower that metal by about 8 meV per Sr atom) and grey Sn.", "Our list of phases has no other structure of this formula, so none was compared.", "r²SCAN puts grey tin, the reference for Sn, about 0.1 eV per atom too far below white tin, the metal (against the real difference in Mehl et al., arXiv:2010.07168). So a metal's formation energy can be about 0.1 eV too high for each Sn atom, as our fit to measured intermetallics also finds, with a wide scatter. That changes its energy above the hull only where elemental Sn is a competing phase."], "structure": {"cell": {"a": 8.707, "c": 4.682}, "sites": [["Ba", "1a", 0, 0, 0], ["Sr", "2c", "1/3", "2/3", 0], ["Sn", "6k", 0.336, 0, 0.5]], "relaxed_in": "r²SCAN", "before_relaxation": {"source": "a calculated one from the Alexandria database", "space_group": "P6/mmm", "cell": {"a": 8.782, "c": 4.663}, "sites": [["Ba", "1a", 0, 0, 0], ["Sr", "2c", "1/3", "2/3", 0], ["Sn", "6k", 0.3355, 0, 0.5]]}}, "values": {"formation_energy_eV_per_atom": -0.508, "energy_above_hull_meV_per_atom": 127, "cohesive_energy_eV_per_atom": 3.31, "band_gap_eV": 0.0, "states_at_fermi_level_per_eV_per_atom": 0.42, "unenhanced_sommerfeld_coefficient_mJ_per_K2_per_mol_of_atoms": 0.98, "density_g_per_cm3": 5.54, "volume_Å3_per_atom": 34.15, "magnetic_order": "none", "formation_energy_with_spin_orbit_eV_per_atom": -0.51, "band_gap_with_spin_orbit_eV": 0.0, "states_at_fermi_level_with_spin_orbit_per_eV_per_atom": 0.41, "dimensions_of_bonding": 3, "is_polar": false, "nearest_neighbours_Å": {"Sn–Sn": 2.86, "Sr–Sn": 3.72, "Ba–Sn": 3.75}, "neighbours": {"Ba": "12 Sn at 3.75 Å", "Sr": "12 Sn at 3.72 Å", "Sn": "3 Sn (1 at 2.86 and 2 at 2.93 Å), 4 Sr at 3.72 Å and 2 Ba at 3.75 Å"}, "lowest_mixture_of_other_formulas": [{"formula": "SrSn2", "space_group": "P6_3mc", "share_of_atoms": 0.667, "formation_energy_eV_per_atom": -0.604, "structure_is_by_analogy": true}, {"formula": "BaSn2", "space_group": "P-3m1", "share_of_atoms": 0.333, "formation_energy_eV_per_atom": -0.696, "structure_is_from": "the Materials Project"}], "energy_above_that_mixture_meV_per_atom": 127}, "notes_on_the_results": {"notes": ["No moments survive from a start with parallel spins."]}, "run_times": {"relaxation_and_ground_state": ["The learned potential PET-MAD, first guess at the structure, which DFT may not use (9 atoms): 13 s on 4 vCPUs (AMD EPYC).", "r²SCAN single point, 4 runs (9 atoms): from 11 s (128 k-points, light settings) to 20 s (396 k-points) on 4 vCPUs (Intel Xeon), summing to 67 s.", "r²SCAN relaxation (9 atoms, 200 k-points, 4 steps): 7 s on 16 vCPUs (AMD EPYC).", "r²SCAN single point with band energies (9 atoms, 225 k-points, bands at 88 k-points): 7 s on 16 vCPUs (AMD EPYC).", "r²SCAN single point with density of states (9 atoms, 96 k-points, 768-point k-mesh for the density of states): 22 s on 4 vCPUs (AMD EPYC).", "r²SCAN+SOC single point with density of states (9 atoms, 96 k-points, 768-point k-mesh for the density of states): 16 s on 16 vCPUs (AMD EPYC).", "Together these used 15 vCPU-minutes."]}}